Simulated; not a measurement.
{"step": "WCl6* + BH2* → WCl5* + BH2Cl*", "face": "W(110)", "about": "Part of a network of reactions for the thermal atomic layer deposition of W on itself. The slab was cut from the crystal at rev-vdW-DF2's lattice (a = 3.172 Å), and is 6.7 Å thick, with its lowest 50% of atoms held. In rev-vdW-DF2's tests of this slab with Cl, CO and an adatom, a finer k-mesh than the energies' moved an energy of adsorption by up to 0.04 eV (2.1%), a wider cell (where the site was the same) by 0.010 eV (0.5%), and more held layers by 0.02 eV (0.8%), where the percentages are of those energies' mean size.", "method": "Plane-wave PAW DFT in our DFT code. rev-vdW-DF2 made the structures and vibrations, from starts that learned potentials proposed, and r²SCAN+rVV10, optB88-vdW and RPBE are single points on those structures. optB88-vdW is close kin to rev-vdW-DF2, so their agreement shows little, and RPBE has no dispersion, so it binds large fragments too weakly. A star marks what is adsorbed. Each fragment is alone in its cell on a clean face, where a film that grows is crowded and rough. Energies are electronic, with no zero-point energy unless they say so. The slab is W64, with its lowest 32 atoms held, in a cell of 1.14 nm² by 25 Å, with a dipole correction. Its k-mesh is 3×3 for structures and 3×3 for energies, which are extrapolated from a Gaussian smearing of 0.2 eV. Each energy had a search for lower electronic states. rev-vdW-DF2's also tested for a magnet, and the other methods have spin only where it found one. Wavenumbers are with the slab held still, so by the reduced mass the stretch of a bond to one of its atoms is too low, by up to about half where that atom is much the lighter. Reactants and products are each at their lowest found, and apart, from runs that aren't among those timed here. For a metal complex that any cycle doses, a whole silane, H2, O2, O3 and N2O, that is only among the forms in which it lands from the gas. Atoms count as bonded within 1.22 times the sum of their covalent radii plus 0.1 Å, and hollows of different stacking aren't told apart.", "search": "The learned potential PET-MAD began 36 scans and 80 guesses with the bonds half made, and refined the lowest. Another learned potential climbed from 32 copies of the lowest tops. DFT tried 3 of the lowest paths, and a lower one may exist. Moves between sites and conformers are taken to be faster than the step. One calculator jumped between all these structures, which is the likely cause of any warning on its trajectory's energy.", "known_errors": ["Against 15 barriers of small molecules on Ru, Rh, Ir and NiAl, derived from measurements (three are those of functionals that match molecular beams, one of them RPBE), the mean absolute error was 0.41 eV (46% of the mean size) in rev-vdW-DF2, 0.50 (55%) in r²SCAN+rVV10, 0.35 (39%) in optB88-vdW and 0.16 (18%) in RPBE. On average rev-vdW-DF2 put the 7 from the gas 0.56 eV (77%) too low, the 5 splittings on the surface 0.29 eV (31%) too low and the 3 recombinations 0.28 eV (22%) too high. In rev-vdW-DF2, 29 differences between them of over 0.2 eV (0.87 on average) were 58% off, and 86% had the right sign. So rev-vdW-DF2 missed our pass mark (0.2 eV and 25%, with differences under 50% off and 85% right in sign). RPBE met it. Trends between faces are barely tested. No measured case had a halogen, a precursor or a large ligand, or was on Mo or a silicide.", "In all 26 whole reactions that were checked against tabulated enthalpies (of metal halides, carbonyls and RuO₄), all four methods put the way from the gaseous precursor to the film too far uphill, by a mean 1.6 to 1.9 eV a molecule (47% to 57% of the mean size). Their spread doesn't show this error, and how it's shared among the steps is unknown.", "A random 162 steps were searched again on PET-MAD alone, about three times as hard and from another seed. In rev-vdW-DF2 its top was over 0.1 eV lower (about 14% of a typical barrier) in 24, and that much higher in 11. Only 10 of the lower ones were converged saddles that lead to the products, and those were at most 0.5 eV lower.", "As a test of the program alone, VASP made r²SCAN+rVV10 single points on the same structures for 1099 steps of smaller fragments without spin. Its barriers differed from our DFT code's by a mean 0.004 eV (0.6% of their mean size), and by at most 0.03."], "outcome": "On the lowest proposed path DFT couldn't converge this step's saddle, so the barrier is only an estimate, which may be too high or too low. The top is no stationary point: DFT relaxed it with its reacting coordinates held where PET-MAD's path was highest, and with springs on any other bond within the adsorbate that was about to part. ", "reaction_energy_eV": {"rev-vdW-DF2": -3.15, "r²SCAN+rVV10": -3.14, "optB88-vdW": -2.95, "RPBE": -2.48, "range": "0.67 eV, 23% of their mean size (0.20 eV without RPBE)", "signs": "agree"}, "in_rev-vdW-DF2": {"apart": {"WCl6*": "Cl to 2 W (×2); Cl to 1 W", "BH2*": "B to 4 W; H to 1 W (×2)", "WCl5*": "W to 4 W; Cl to 1 W (×2); Cl to 2 W (×2)", "BH2Cl*": "B to 3 W; H to 1 W (×2); Cl to 1 W"}, "at_the_top": {"bonds_to_the_slab_Å": {"Cl2–W(s)": [2.51, 2.6, 2.67], "Cl3–W(s)": [2.5], "Cl7–W(s)": [2.48], "B8–W(s)": [2.17, 2.17, 2.59, 2.75], "H9–W(s)": [2.13], "H10–W(s)": [2.15]}, "own_bonds_Å": {"W1–Cl3": 2.42, "W1–Cl4": 2.29, "W1–Cl5": 2.28, "W1–Cl6": 2.25, "W1–Cl7": 2.48, "B8–H9": 1.25, "B8–H10": 1.24}, "bader_charge_e": -1.93, "bader_charges_e": {"W1": 1.85, "Cl2": -0.61, "Cl3": -0.57, "Cl4": -0.47, "Cl5": -0.46, "Cl6": -0.41, "Cl7": -0.58, "B8": 0.33}, "work_function_eV": {"clean": 5.02, "with_it": 5.43}, "d_band_centre_of_the_bonded_atoms_when_clean_eV": 0.0, "moment_of_the_cell_μB": 1.75, "largest_move_of_a_slab_atom_Å": 0.09, "wavenumbers_cm-1": "21i 8i 29 39 48 60 81 100 107 118 128 137 160 166 178 222 238 258 269 323 348 361 380 489 509 556 584 1009 2188 2287", "structure_Å": "W1 0.00 0.00 3.93; Cl2 -1.89 1.25 1.96; Cl3 -0.23 -1.96 2.52; Cl4 -1.98 -0.57 4.95; Cl5 -0.06 2.19 4.57; Cl6 1.39 -0.94 5.44; Cl7 1.99 0.58 2.56; B8 -5.16 1.71 1.49; H9 -4.56 2.61 2.10; H10 -5.84 0.88 2.11; W(s) -3.43 0.44 0.04; W(s) -0.63 0.42 -0.04; W(s) -1.58 3.06 0.02; W(s) 0.24 -2.16 0.08; W(s) 2.07 0.44 0.09; W(s) -6.15 0.43 0.04; W(s) -7.05 3.04 0.01; W(s) -4.33 3.09 0.03"}}, "notes": ["WCl6* is taken as it lands from the gas, with no full bond from its W to the slab. A form with one may be much lower, and may be the one in which it lands on another face.", "Past the top further bonds part, to give WCl3* + BH2Cl* + 2 Cl*, so the path doesn't end at the equation's products, and any backward rate follows only from detailed balance."], "run_times": ["a search for a fragment's poses with the learned potential PET-MAD (71 atoms): 601 s on 16 vCPUs (AMD EPYC).", "a search for a step's saddles with the learned potential PET-MAD (74 atoms): 2,042 s on 16 vCPUs (AMD EPYC).", "a run of our DFT code that needed more memory (74 atoms): 33,536 s on 16 vCPUs (Intel Xeon).", "rev-vdW-DF2 search for a saddle and its ends in our DFT code, with the learned potential PET-MAD choosing the steps (74 atoms): 10,461 s on 32 vCPUs (Intel Xeon).", "rev-vdW-DF2 relaxation of a slab in our DFT code (64 atoms): 78 s on 16 vCPUs (Intel Xeon).", "rev-vdW-DF2 single point on a slab in our DFT code, with a search for lower electronic states, 3 runs (64 to 74 atoms): 122 to 790 s each on 16 vCPUs (AMD EPYC, Intel Xeon).", "r²SCAN+rVV10 single point on a slab in our DFT code, with a search for lower electronic states, 2 runs (64 to 74 atoms): 151 to 1,074 s each on 16 vCPUs (AMD EPYC, Intel Xeon).", "optB88-vdW single point on a slab in our DFT code, with a search for lower electronic states, 2 runs (64 to 74 atoms): 45 to 541 s each on 16 vCPUs (AMD EPYC, Intel Xeon).", "RPBE single point on a slab in our DFT code, with a search for lower electronic states, 2 runs (64 to 74 atoms): 29 to 1,431 s each on 16 vCPUs (AMD EPYC, Intel Xeon).", "searches for saddles and their ends with a learned potential, and not DFT (74 atoms): 36 s on one shared H100.", "rev-vdW-DF2 force constants of an adsorbate by finite differences in our DFT code, 2 runs (74 atoms): 1,403 to 2,044 s each on 16 vCPUs (AMD EPYC)."]}